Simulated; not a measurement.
{"formula": "SnO2", "crystal": "SnO2", "space_group": "P4_2/mnm", "property": "how much a point defect lowers the lattice thermal conductivity", "of": {"defect": "S on O's site", "site": "4f (0.3058, 0.3058, 0)", "charge": 0, "unpaired_electrons": 0, "guest's_distance_from_that_site_in_r²SCAN_Å": 0.43, "masses_amu": {"S": 32.1, "O": 16.0}, "1e20_per_cm3_as_percent_of_the_atoms": 0.12}, "series": ["Defects on O's site in SnO2, at a charge of 0, as scatterers of heat", "S on O's site in SnO2, at each charge, as a scatterer of heat", "S on O's site in different crystals, at a charge of 0, as a scatterer of heat"], "method": {"programs": "VASP 6.6.1 for the forces, phono3py 4.13 for three-phonon scattering and the Boltzmann equation, FourPhonon 1.3 for four-phonon scattering, and our own scripts for the sum over the three lowest branches, isotope scattering (by Tamura's formula), relaxations, force constants and T-matrix", "steps": ["The defect's spin and starting structure were taken from a separate search of ours in VASP, among several structures. By that search's energies in r²SCAN, set against HSE06's band edges, this is its stable charge for Fermi levels from 1.33 to 2.85 eV above the valence-band top, in a gap of 2.85 eV.", "It was relaxed in r²SCAN in supercells of 72 and 192 sites, and from r²SCAN's structure in HSE06 and in PBEsol in 72, each at that method's own lattice constants. Its distances and stretching constants are given for the large supercell in r²SCAN, and for the small one in the other two.", "In each of those, force constants were calculated for the guest and its first neighbours, and for any far-moved or spin-bearing atoms and their neighbours, by moves of ±0.02 Å, with symmetry used for equivalent atoms. In r²SCAN's small supercell that was done for the nearest 18 atoms, out to about the second neighbours, and every method takes the outer ones' part from there. HSE06 and PBEsol take the change from the small supercell to the large one from r²SCAN. Further out, to about 9 Å, the change in the force constants comes from the defect's strain and the pure crystal's third-order constants.", "Each phonon's rate of scattering is the T-matrix's, which holds to all orders for one defect in an endless crystal (after Mingo and others, 2010). It's averaged over the defect's orientations, multiplied by the concentration, and added to the phonon's other rates. A rate that is given for a frequency is a weighted mean over the phonons within about 12% of it, each scaled to it as the fourth power (or within about 20% and as the square, for the pure crystal's). So near a sharp resonance it can be far from the rate at that very frequency. Mass and bonds interfere, so their separate parts don't add up to the whole. A resonance here is a frequency at which one scattering channel's phase shift rises through an odd multiple of π/2, where that channel scatters as strongly as it can. It may be sharp or very broad, and is counted only if the shift goes on by at least 0.1π before it falls back. The shifts are found with the crystal's spectrum smoothed over about 0.2% of its highest frequency, so a resonance that needs a sharper feature of that spectrum, such as a flat band's edge, isn't counted. In 200 tests on coarser grids of frequencies and wavevectors, 96% gave the same result within 3%. In the others the lowest resonance moved by up to 60%, or was found on only one grid.", "The pure crystal was relaxed in each method, at 0 K and with no thermal expansion. HSE06's was relaxed in r²SCAN with the hybrid's change in the forces and stress added, as found in a supercell of 72 atoms.", "Its harmonic force constants come from moving each atom by ±0.02 Å, in r²SCAN in a supercell of 192 atoms. HSE06's and PBEsol's are those, plus the method's own difference from r²SCAN in 72 atoms. Each supercell has one k-point, away from Γ, and a cutoff of 420 eV. The dipoles' long-range part has VASP's Born charges in PBEsol, and the electronic permittivity in r²SCAN from our DFT code. It's multiplied by 1.06 in HSE06 and 0.89 in PBEsol, as fitted to their distant force constants.", "Its third- and fourth-order constants were fitted to the forces in small, randomly shaken supercells, in r²SCAN and in PBEsol. HSE06 has no fit of its own. It takes r²SCAN's, with the third order multiplied by 1.00, the ratio of the two methods' cubic forces in one shaken supercell.", "The conductivity is the lattice's alone, with three-phonon, four-phonon and natural isotope scattering, and is a mean over directions unless one is named. Relaxation times were summed over a mesh of 7,225 wavevectors, except in the three lowest branches, which our own script summed over 6,000 distinct ones that crowd towards Γ. There the three- and four-phonon rates are interpolated, with the three-phonon ones near Γ calculated on meshes two and four times as fine. For longer waves than were calculated, both are taken to fall as the square of the frequency. What the full solution of the Boltzmann equation adds to the relaxation times' result was taken from a mesh of 1,053 wavevectors, and the tunnelling between branches was added."], "known_error": "This method missed our pass mark against measurements at 300 K. For 11 impurities that give few free carriers, r²SCAN's added thermal resistivity is typically off by a factor of 1.6, either way, where the mark was 1.5. The worst three are off by 2.5 to 3, and the conductivity itself typically by 22%. Of 21 pairs of their samples that differ clearly, 15 are in the right order. A twelfth impurity gave no result. No oxide is in that check. The change in the force constants is cut off beyond the nearest atoms, in every method alike. Against r²SCAN's own forces for a frozen sound wave, on ten dopants, that put the bonds' part of the scattering off by about 10% in the middle of the acoustic band, and by a typical factor of 1.5 (2.7 at worst) at the lowest frequencies tested, either way. Against published calculations of 12 defects, r²SCAN's added resistivity is within 40% for nine. For three shallow dopants it's about two to four times smaller than theirs, which we haven't explained."}, "results": {"r²SCAN": {"mean_conductivity_at_300_K_W_per_m_K": {"pure": 47.4, "1e17 per cm³": 47.4, "1e18 per cm³": 47.2, "1e19 per cm³": 45.6, "1e20 per cm³": 36.3, "1e21 per cm³": 18.5}, "defects_per_cm3_that_lower_it_by": {"a tenth": 3.1e+19, "half": 4.9e+20}, "with_1e20_defects_per_cm3": {"fall_at_300_K_percent": 23, "added_thermal_resistivity_at_300_K_m_K_per_kW": 6.4, "conductivity_at_300_K_with_part_of_the_scattering_W_per_m_K": {"the change of mass alone": 46.3, "the change of the bonds alone": 36.4}, "other_conductivities_W_per_m_K": {"across c, at 300 K": {"pure": 41.5, "with_defects": 31.8}, "along c, at 300 K": {"pure": 59.2, "with_defects": 45.4}, "at 200 K": {"pure": 80.8, "with_defects": 54.5}, "at 400 K": {"pure": 33.2, "with_defects": 27.2}, "at 600 K": {"pure": 20.8, "with_defects": 18.2}, "with boundaries that limit free paths to 20 nm, at 300 K": {"pure": 12.1, "with_defects": 10.4}, "with boundaries that limit free paths to 100 nm, at 300 K": {"pure": 23.9, "with_defects": 18.5}, "with boundaries that limit free paths to 1000 nm, at 300 K": {"pure": 37.8, "with_defects": 27.9}}, "below_which_half_of_the_heat_is_carried_by_relaxation_times_at_300_K": {"frequency_THz": {"pure": 3.1}, "free_path_nm": {"pure": 80}}, "mean_scattering_rates_of_phonons_at_300_K_per_ns": {"1.5 THz": {"by_the_defects": 0.86, "by_their_mass_alone": 0.014, "by_their_bonds_alone": 0.76, "in_the_pure_crystal": 15}, "2 THz": {"by_the_defects": 3.9, "by_their_mass_alone": 0.043, "by_their_bonds_alone": 3.2, "in_the_pure_crystal": 26}, "3 THz": {"by_the_defects": 72, "by_their_mass_alone": 0.23, "by_their_bonds_alone": 59, "in_the_pure_crystal": 52}, "4 THz": {"by_the_defects": 49, "by_their_mass_alone": 2.1, "by_their_bonds_alone": 56, "in_the_pure_crystal": 90}, "6 THz": {"by_the_defects": 56, "by_their_mass_alone": 24, "by_their_bonds_alone": 64, "in_the_pure_crystal": 170}, "8 THz": {"by_the_defects": 78, "by_their_mass_alone": 10, "by_their_bonds_alone": 81, "in_the_pure_crystal": 230}}}, "lowest_resonance": {"frequency_THz": 2.9}, "the_guest's_neighbours": [{"to": "1 Sn", "distance_Å": 2.31, "stretching_constant_eV_per_Å2": 13.8}, {"to": "2 Sn", "distance_Å": 2.34, "stretching_constant_eV_per_Å2": 12.1}, {"to": "1 O", "distance_Å": 2.8, "stretching_constant_eV_per_Å2": 4.1}], "O's_neighbours_in_the_pure_crystal": [{"to": "3 Sn", "distance_Å": 2.07, "stretching_constant_eV_per_Å2": 7.8}, {"to": "1 O", "distance_Å": 2.62, "stretching_constant_eV_per_Å2": 4.7}], "principal_stiffnesses_against_moving_that_atom_alone_eV_per_Å2": {"S": [4.0, 18.3, 32.2], "O in the pure crystal": [4.5, 16.4, 24.6]}}, "HSE06": {"mean_conductivity_at_300_K_W_per_m_K": {"pure": 47.9, "1e17 per cm³": 47.9, "1e18 per cm³": 47.7, "1e19 per cm³": 46.2, "1e20 per cm³": 37.0, "1e21 per cm³": 19.1}, "defects_per_cm3_that_lower_it_by": {"a tenth": 3.2e+19, "half": 5.2e+20}, "with_1e20_defects_per_cm3": {"fall_at_300_K_percent": 23, "added_thermal_resistivity_at_300_K_m_K_per_kW": 6.2, "conductivity_at_300_K_with_part_of_the_scattering_W_per_m_K": {"the change of mass alone": 46.9, "the change of the bonds alone": 37.1}, "other_conductivities_W_per_m_K": {"across c, at 300 K": {"pure": 41.7, "with_defects": 32.2}, "along c, at 300 K": {"pure": 60.4, "with_defects": 46.6}, "at 200 K": {"pure": 82.1, "with_defects": 55.9}, "at 400 K": {"pure": 33.6, "with_defects": 27.7}, "at 600 K": {"pure": 21.0, "with_defects": 18.5}, "with boundaries that limit free paths to 20 nm, at 300 K": {"pure": 12.4, "with_defects": 10.6}, "with boundaries that limit free paths to 100 nm, at 300 K": {"pure": 24.1, "with_defects": 18.8}, "with boundaries that limit free paths to 1000 nm, at 300 K": {"pure": 38.1, "with_defects": 28.4}}, "below_which_half_of_the_heat_is_carried_by_relaxation_times_at_300_K": {"frequency_THz": {"pure": 3.1}, "free_path_nm": {"pure": 83}}, "mean_scattering_rates_of_phonons_at_300_K_per_ns": {"1.5 THz": {"by_the_defects": 0.8, "by_their_mass_alone": 0.013, "by_their_bonds_alone": 0.73, "in_the_pure_crystal": 14}, "2 THz": {"by_the_defects": 3.6, "by_their_mass_alone": 0.041, "by_their_bonds_alone": 3.0, "in_the_pure_crystal": 25}, "3 THz": {"by_the_defects": 71, "by_their_mass_alone": 0.19, "by_their_bonds_alone": 53, "in_the_pure_crystal": 51}, "4 THz": {"by_the_defects": 48, "by_their_mass_alone": 1.2, "by_their_bonds_alone": 56, "in_the_pure_crystal": 90}, "6 THz": {"by_the_defects": 56, "by_their_mass_alone": 23, "by_their_bonds_alone": 62, "in_the_pure_crystal": 170}, "8 THz": {"by_the_defects": 77, "by_their_mass_alone": 10, "by_their_bonds_alone": 80, "in_the_pure_crystal": 220}}}, "lowest_resonance": {"frequency_THz": 3.0}, "the_guest's_neighbours": [{"to": "1 Sn", "distance_Å": 2.31, "stretching_constant_eV_per_Å2": 13.6}, {"to": "2 Sn", "distance_Å": 2.33, "stretching_constant_eV_per_Å2": 12.5}, {"to": "1 O", "distance_Å": 2.81, "stretching_constant_eV_per_Å2": 4.2}], "O's_neighbours_in_the_pure_crystal": [{"to": "3 Sn", "distance_Å": 2.06, "stretching_constant_eV_per_Å2": 7.6}, {"to": "1 O", "distance_Å": 2.61, "stretching_constant_eV_per_Å2": 5.0}], "principal_stiffnesses_against_moving_that_atom_alone_eV_per_Å2": {"S": [4.2, 18.7, 32.4], "O in the pure crystal": [4.9, 16.7, 24.6]}}, "PBEsol": {"mean_conductivity_at_300_K_W_per_m_K": {"pure": 38.6, "1e17 per cm³": 38.6, "1e18 per cm³": 38.5, "1e19 per cm³": 37.3, "1e20 per cm³": 30.0, "1e21 per cm³": 15.5}, "defects_per_cm3_that_lower_it_by": {"a tenth": 3.4e+19, "half": 5.3e+20}, "with_1e20_defects_per_cm3": {"fall_at_300_K_percent": 22, "added_thermal_resistivity_at_300_K_m_K_per_kW": 7.5, "conductivity_at_300_K_with_part_of_the_scattering_W_per_m_K": {"the change of mass alone": 37.8, "the change of the bonds alone": 30.3}, "other_conductivities_W_per_m_K": {"across c, at 300 K": {"pure": 33.7, "with_defects": 26.4}, "along c, at 300 K": {"pure": 48.3, "with_defects": 37.0}, "at 200 K": {"pure": 65.4, "with_defects": 44.7}, "at 400 K": {"pure": 27.1, "with_defects": 22.5}, "at 600 K": {"pure": 16.9, "with_defects": 15.0}, "with boundaries that limit free paths to 20 nm, at 300 K": {"pure": 10.9, "with_defects": 9.28}, "with boundaries that limit free paths to 100 nm, at 300 K": {"pure": 20.7, "with_defects": 16.0}, "with boundaries that limit free paths to 1000 nm, at 300 K": {"pure": 31.4, "with_defects": 23.5}}, "below_which_half_of_the_heat_is_carried_by_relaxation_times_at_300_K": {"frequency_THz": {"pure": 3.0}, "free_path_nm": {"pure": 68}}, "mean_scattering_rates_of_phonons_at_300_K_per_ns": {"1.5 THz": {"by_the_defects": 0.97, "by_their_mass_alone": 0.016, "by_their_bonds_alone": 0.9, "in_the_pure_crystal": 19}, "2 THz": {"by_the_defects": 4.4, "by_their_mass_alone": 0.051, "by_their_bonds_alone": 4.0, "in_the_pure_crystal": 33}, "3 THz": {"by_the_defects": 65, "by_their_mass_alone": 0.57, "by_their_bonds_alone": 58, "in_the_pure_crystal": 65}, "4 THz": {"by_the_defects": 57, "by_their_mass_alone": 7.8, "by_their_bonds_alone": 53, "in_the_pure_crystal": 110}, "6 THz": {"by_the_defects": 68, "by_their_mass_alone": 18, "by_their_bonds_alone": 71, "in_the_pure_crystal": 170}, "8 THz": {"by_the_defects": 75, "by_their_mass_alone": 7.1, "by_their_bonds_alone": 83, "in_the_pure_crystal": 310}}}, "lowest_resonance": {"frequency_THz": 2.8}, "the_guest's_neighbours": [{"to": "1 Sn", "distance_Å": 2.33, "stretching_constant_eV_per_Å2": 12.3}, {"to": "2 Sn", "distance_Å": 2.36, "stretching_constant_eV_per_Å2": 11.1}, {"to": "1 O", "distance_Å": 2.84, "stretching_constant_eV_per_Å2": 3.4}], "O's_neighbours_in_the_pure_crystal": [{"to": "3 Sn", "distance_Å": 2.07, "stretching_constant_eV_per_Å2": 7.3}, {"to": "1 O", "distance_Å": 2.61, "stretching_constant_eV_per_Å2": 4.4}], "principal_stiffnesses_against_moving_that_atom_alone_eV_per_Å2": {"S": [5.0, 15.9, 28.0], "O in the pure crystal": [3.7, 15.3, 22.7]}}}, "agreement": "At 300 K, 1e20 of these defects per cm³ lower the mean conductivity by 23% in r²SCAN, 23% in HSE06 and 22% in PBEsol. So the methods roughly agree on the added resistivity, whose largest value is 1.21 times the smallest. Beside that of the O that it replaces, the guest's mean stiffness is 20% higher in r²SCAN, 20% higher in HSE06 and 17% higher in PBEsol. In every method the change of the bonds alone scatters more than that of mass. The lowest resonance is at 2.9 THz in r²SCAN, 3.0 THz in HSE06 and 2.8 THz in PBEsol.", "structure": {"host": {"cell_in_Å": {"r²SCAN": {"a": 4.765, "c": 3.207}, "HSE06": {"a": 4.756, "c": 3.194}, "PBEsol": {"a": 4.772, "c": 3.216}}, "sites_in_r²SCAN": [["Sn", "2a", 0.0, 0.0, 0.0], ["O", "4f", 0.3058, 0.3058, 0.0]], "starting_structure": "a measured one from the Crystallography Open Database"}, "the_guest's_place_in_r²SCAN_as_fractions_of_the_cell": [0.354, 0.231, 0.0], "nearby_atoms_in_r²SCAN_in_Å_from_the_guest_with_x_along_a_and_y_in_the_plane_of_a_and_b": [["S", 0.0, 0.0, 0.0], ["Sn", -1.93, -1.26, 0.0], ["Sn", 0.79, 1.4, 1.71], ["Sn", 0.79, 1.4, -1.71], ["O", 1.63, 2.28, 0.0], ["O", 2.29, -0.07, 1.66], ["O", 2.29, -0.07, -1.66], ["O", -0.9, -2.16, 1.63], ["O", -0.9, -2.16, -1.63], ["O", 1.63, -2.56, 0.0], ["O", -2.69, -0.23, -1.63], ["O", -2.69, -0.23, 1.63], ["Sn", 3.07, -1.07, 0.0], ["O", -0.21, 0.36, 3.24], ["O", -0.21, 0.36, -3.24], ["O", -0.74, 2.77, 1.62], ["O", -0.74, 2.77, -1.62]]}, "notes": {"on all the methods": ["These values are for this defect alone, spread at random, with no clusters or precipitates. The higher concentrations may be far more than the crystal can dissolve.", "Spin–orbit coupling is left out.", "In r²SCAN, the added resistivity at 1e20 per cm³ changes by 1.9% without the finest mesh of wavevectors, by relaxation times, and by 4.7% if the second neighbours' own force constants come from the strain alone.", "The pure crystal's own force constants and scattering rates were calculated once beforehand, in 563 core-hours, which the runs below leave out."]}, "run_times": ["r²SCAN relaxation in VASP (72 atoms): 704 s on 16 vCPUs (AMD EPYC).", "r²SCAN force constants in VASP, 3 runs (72 atoms): 1,277 to 1,516 s each on 16 vCPUs (AMD EPYC, Intel Xeon).", "the change in the force constants, and the supercell's stability, 4 runs: 2 s each on 4 vCPUs (AMD EPYC).", "r²SCAN relaxation in VASP (192 atoms): 1,847 s on 32 vCPUs (AMD EPYC).", "r²SCAN force constants in VASP, 4 runs (192 atoms): 2,810 to 3,667 s each on 32 vCPUs (AMD EPYC).", "the T-matrix, and the Boltzmann equation in phono3py, 3 runs: 212 to 311 s each on 16 vCPUs (AMD EPYC, Intel Xeon).", "the scattering's phase shifts, for any resonances, 3 runs: 53 to 64 s each on 16 vCPUs (AMD EPYC).", "HSE06 relaxation in VASP (72 atoms): 785 s on 32 vCPUs (AMD EPYC).", "HSE06 force constants in VASP, 4 runs (72 atoms): 813 to 1,606 s each on 32 vCPUs (AMD EPYC, Intel Xeon).", "PBEsol relaxation in VASP (72 atoms): 305 s on 16 vCPUs (Intel Xeon).", "PBEsol force constants in VASP (72 atoms): 1,581 s on 16 vCPUs (Intel Xeon)."]}